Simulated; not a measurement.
{"formula": "Cu(BF4)F", "space_group": "C2/c", "property": "phonon spectrum", "method": {"name": "harmonic phonons by finite displacements in r²SCAN", "program": "The DFT code for the forces and phonopy 4.13 for the interpolation, with our own scripts for the force constants and sums", "known_error": "In our tests of r²SCAN on magnetic insulators, mostly with a U, the highest optical frequency at Γ, without any longitudinal shift, was typically 1% from the measured one and at worst 35% (17 crystals), and the entropy, which lacks the spins' part, up to 22% too low (4)."}, "notes": ["The force constants are from frozen waves at 6 distinct wavevectors, on a superlattice that is at least 10 Å across. One further wave was calculated apart, and the interpolation doesn't use it.", "The LO–TO splitting is from Born charges and ε∞ found by perturbation theory with PBEsol+U, on the crystal as relaxed in PBEsol+U, with a U of 7 eV on Cu, so the longitudinal modes and the highest frequency are less sure than the rest.", "The optical frequencies at Γ are without the shift of the longitudinal modes.", "The sums over the modes are given whether or not the crystal survives to each temperature, and leave out anharmonicity, thermal expansion and the spins' part.", "An instability between the calculated wavevectors could be missed, as could a weak one to a uniform strain.", "The Debye temperature is that of a Debye spectrum with the same mean frequency, and can lie far from the usual one, which rests on the sound waves.", "Wavevectors q are in the reciprocal axes of the conventional cell. After ≡ comes the shortest equivalent one.", "The remaining notes are on the crystal's structure and ground state.", "r²SCAN can choose the wrong magnetic order, or give one to a crystal that really has none."], "caution": "Some of these results are doubtful; see the notes after them.", "values": {"has_imaginary_modes": false, "highest_frequency_cm-1": 1183, "optical_frequencies_at_gamma_cm-1": [34, 71, 76, 76, 81, 116, 125, 141, 149, 160, 163, 173, 177, 205, 210, 239, 248, 285, 343, 347, 373, 400, 445, 508, 512, 516, 517, 519, 546, 580, 607, 779, 783, 968, 971, 1008, 1038, 1080, 1123], "highest_longitudinal_frequency_at_gamma_cm-1": 1183, "frequencies_at_zone_boundary_cm-1": {"q = (1/2, 1/2, 0)": [36, 44, 58, 70, 82, 84, 94, 100, 108, 117, 139, 141, 147, 166, 176, 185, 201, 215, 239, 274, 287, 343, 345, 387, 400, 445, 507, 513, 516, 520, 522, 549, 579, 607, 775, 781, 965, 980, 1038, 1048, 1100, 1170], "q = (1/2, 1/2, 1/2)": [39, 48, 55, 75, 82, 84, 92, 96, 112, 123, 144, 146, 163, 168, 177, 180, 201, 203, 240, 244, 339, 344, 362, 364, 384, 403, 506, 513, 518, 520, 540, 542, 604, 613, 775, 781, 965, 988, 1017, 1075, 1112, 1122], "q = (0, 0, 1/2)": [45, 45, 51, 51, 66, 66, 100, 100, 119, 119, 149, 149, 163, 163, 171, 171, 194, 194, 246, 246, 344, 344, 357, 357, 392, 392, 510, 510, 517, 517, 542, 542, 614, 614, 781, 781, 979, 979, 1027, 1027, 1133, 1133], "q = (1, 0, 0) ≡ (0, 1, 0)": [46, 56, 60, 75, 75, 88, 104, 111, 112, 123, 137, 144, 149, 167, 174, 198, 199, 212, 241, 264, 288, 339, 345, 395, 403, 449, 502, 512, 521, 523, 523, 545, 575, 608, 771, 778, 971, 973, 1040, 1083, 1120, 1123], "q = (1, 0, 1/2)": [60, 60, 73, 73, 89, 89, 107, 107, 116, 116, 141, 141, 160, 160, 189, 189, 199, 199, 243, 243, 340, 340, 367, 367, 396, 396, 507, 507, 521, 521, 542, 542, 604, 604, 774, 774, 977, 977, 1057, 1057, 1117, 1117]}, "dispersion_cm-1": {"(ζ, 0, 0)": {"ζ = 0": [0, 0, 0, 34, 71, 76, 76, 81, 116, 126, 142, 149, 163, 173, 177, 182, 205, 238, 248, 256, 285, 343, 347, 373, 400, 445, 508, 512, 516, 517, 519, 547, 580, 607, 779, 783, 968, 976, 1008, 1038, 1123, 1177], "ζ = 1/2*": [43, 51, 60, 71, 80, 87, 94, 95, 112, 115, 137, 142, 149, 161, 178, 186, 203, 231, 239, 256, 287, 342, 345, 388, 398, 444, 506, 510, 517, 521, 523, 547, 579, 607, 776, 778, 974, 975, 1038, 1051, 1106, 1160], "ζ = 1": [46, 56, 60, 75, 75, 88, 104, 111, 112, 123, 137, 144, 149, 167, 174, 198, 199, 212, 241, 264, 288, 339, 345, 395, 403, 449, 502, 512, 521, 523, 523, 545, 575, 608, 771, 778, 971, 973, 1040, 1083, 1120, 1123]}, "(0, ζ, 0)": {"ζ = 0": [0, 0, 0, 34, 71, 76, 76, 81, 116, 125, 141, 160, 161, 163, 173, 177, 205, 210, 239, 278, 285, 343, 347, 373, 412, 450, 508, 512, 516, 517, 519, 546, 580, 607, 782, 783, 968, 971, 1008, 1080, 1123, 1141], "ζ = 1/2": [29, 35, 51, 55, 76, 83, 87, 106, 113, 119, 136, 154, 156, 166, 173, 185, 203, 213, 240, 272, 287, 341, 347, 382, 409, 449, 505, 513, 518, 519, 521, 548, 577, 607, 775, 781, 965, 977, 1024, 1087, 1116, 1135], "ζ = 1": [46, 56, 60, 75, 75, 88, 104, 111, 112, 123, 137, 144, 149, 167, 174, 198, 199, 212, 241, 264, 288, 339, 345, 395, 403, 449, 502, 512, 521, 523, 523, 545, 575, 608, 771, 778, 971, 973, 1040, 1083, 1120, 1123]}, "(0, 0, ζ)": {"ζ = 0": [0, 0, 0, 34, 72, 76, 76, 81, 116, 126, 148, 149, 163, 169, 173, 177, 205, 215, 248, 249, 285, 343, 347, 373, 400, 445, 509, 512, 516, 517, 519, 547, 580, 644, 779, 783, 968, 998, 1008, 1038, 1123, 1146], "ζ = 1/4*": [24, 32, 41, 59, 67, 73, 82, 90, 117, 121, 144, 145, 164, 169, 174, 175, 196, 210, 247, 247, 308, 344, 346, 378, 392, 421, 510, 511, 516, 517, 531, 546, 590, 635, 780, 782, 971, 990, 1016, 1035, 1126, 1142], "ζ = 1/2": [45, 45, 51, 51, 66, 66, 100, 100, 119, 119, 149, 149, 163, 163, 171, 171, 194, 194, 246, 246, 344, 344, 357, 357, 392, 392, 510, 510, 517, 517, 542, 542, 614, 614, 781, 781, 979, 979, 1027, 1027, 1133, 1133]}}, "density_of_states": {"bin_width_cm-1": 100, "percent_of_modes": [17, 23, 9, 11, 3, 16, 3, 5, 0, 5, 6, 4]}, "mean_frequency_cm-1": 406, "mean_frequency_by_element_cm-1": {"Cu": 203, "B": 895, "F": 349}, "debye_temperature_of_the_mean_frequency_K": 779, "widest_gap_cm-1": 181, "branch_groups": [{"branches": 20, "range_cm-1": [0, 278], "kinetic_energy_percent": {"F": 71, "Cu": 25}}, {"branches": 6, "range_cm-1": [285, 450], "kinetic_energy_percent": {"F": 90, "Cu": 10}}, {"branches": 6, "range_cm-1": [502, 549], "kinetic_energy_percent": {"F": 92}}, {"branches": 2, "range_cm-1": [575, 651], "kinetic_energy_percent": {"F": 83, "Cu": 15}}, {"branches": 2, "range_cm-1": [771, 783], "kinetic_energy_percent": {"F": 99}}, {"branches": 6, "range_cm-1": [964, 1183], "kinetic_energy_percent": {"B": 80, "F": 20}}], "zero_point_energy_meV_per_atom": 75.5, "vibrational_free_energy_meV_per_atom": {"50 K": 75, "100 K": 72, "200 K": 60, "298 K": 40, "600 K": -54, "1000 K": -233}, "vibrational_entropy_J_per_K_mol_atoms": {"50 K": 2.9, "100 K": 7.7, "200 K": 16.0, "298 K": 22.5, "600 K": 36.7, "1000 K": 48.5}, "isochoric_heat_capacity_J_per_K_mol_atoms": {"50 K": 4.8, "100 K": 9.3, "200 K": 14.7, "298 K": 17.9, "600 K": 22.3, "1000 K": 23.9}, "isochoric_specific_heat_at_298_K_J_per_g_K": 0.741, "mean_on_site_force_constant_N_per_m": {"Cu": 233, "B": 578, "F": 210}, "rms_displacement_along_one_axis_at_298_K_Å": null, "rms_displacement_along_one_axis_at_0_K_Å": null, "rms_displacement_by_axis_at_298_K_Å": null}, "structure": {"cell": {"a": 6.926, "b": 7.978, "c": 6.825, "beta": 114.98}, "sites": [["Cu", "4a", 0, 0, 0], ["B", "4e", 0, 0.3346, 0.25], ["F", "4e", 0, 0.9131, 0.25], ["F", "8f", 0.0899, 0.2307, 0.1419], ["F", "8f", 0.1593, 0.4329, 0.4001]], "relaxed_in": "r²SCAN", "starting_structure": "a calculated one from the Alexandria database"}, "ground_state": {"method": "r²SCAN", "program": "dft", "energy_above_hull_meV_per_atom": 0, "magnetic_order": "antiferromagnetic"}, "notes_on_the_results": {"notes": ["No mode is imaginary at the wavevectors that were calculated. Between them the interpolation dips to 33i cm⁻¹ in a few modes, which is probably its own error. Calculated directly at q = (0, 1/2, 0), where it gave 32i, the lowest mode is 29 cm⁻¹. At its other dips, calculated directly, the lowest mode is 13 cm⁻¹ at q = (1/8, 1/8, −1/8).", "The zone's boundary is listed only where a wave doubles the cell. The softest mode there has 56% of its kinetic energy on F and 39% on Cu. F moves furthest.", "The displacements are unsettled and may be far off, and the sums at 50 to 200 K are less sure than the rest, since they rest on the longest waves, which the interpolation makes too soft.", "The forces are those of its calculated antiferromagnetic order at 0 K.", "The dispersion's lines are in the reciprocal axes of the conventional cell, and run from Γ up to the wave that doubles the primitive cell. A point with * is interpolated, which is least sure for the lowest branches, and can make a real mode imaginary. At ζ = 0 the longitudinal modes have their shift for that direction. Here the interpolation may well make the lowest modes too soft.", "The remaining notes are on the crystal's structure and ground state.", "Learned potentials relaxed some other structures of this formula and put them higher, and DFT didn't calculate them, so one may still be lower.", "Without a U, the gap in r²SCAN of a compound with moments on an open d shell can be several times too narrow."]}, "run_times": {"this_property": ["r²SCAN single point, 142 runs (spin-polarised): from 16 s (14 atoms, 192 k-points) to 5.2 min (112 atoms, 30 k-points) on 16 vCPUs (AMD EPYC), summing to 2.8 h.", "PBEsol+U single point, 4 runs (14 atoms, spin-polarised): from 9 s (32 k-points, light settings) to 15 s (63 k-points) on 4 vCPUs (AMD EPYC), summing to 47 s.", "PBEsol+U single point (14 atoms, 245 k-points, spin-polarised): 19 s on 16 vCPUs (AMD EPYC).", "PBEsol+U search for the lowest filling of the orbitals, 2 runs (14 atoms, 18 k-points, spin-polarised, light settings): 7 to 9 s each on 4 vCPUs (AMD EPYC).", "PBEsol+U relaxation (14 atoms, 63 k-points, spin-polarised, 7 steps): 15 s on 16 vCPUs (AMD EPYC).", "PBEsol+U single point with band energies, 2 runs (14 atoms, 245 k-points, spin-polarised): 21 s (bands at 58 k-points) and 25 s (bands at 182 k-points) on 16 vCPUs (AMD EPYC).", "PBEsol+U DFPT permittivity and Born charges with their ground state (14 atoms, 63 k-points, further k-points of its own for the field's response, spin-polarised): 27 s on 16 vCPUs (AMD EPYC).", "phonopy, phonon spectrum and thermal properties from given force constants (14 atoms): 4 s on 4 vCPUs (AMD EPYC).", "phonopy, phonon density of states from given force constants (14 atoms): 2 s on 4 vCPUs (AMD EPYC).", "phonopy, phonon dispersion from given force constants (14 atoms): 2 s on 4 vCPUs (AMD EPYC).", "Together these used 45 vCPU-hours."]}}